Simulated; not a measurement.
{"formula": "SrPdP2O7", "space_group": "Imma", "property": "Seebeck coefficient against doping and temperature", "of": {"carriers": "electrons"}, "method": {"name": "Boltzmann equation at a constant relaxation time, on r²SCAN's bands with spin–orbit coupling", "program": "The DFT code and BoltzTraP2 26.3.1", "known_error": "In our tests on 18 doped crystals with gaps under 1 eV in r²SCAN, it missed 76 measured coefficients by 24 μV/K in the median, and nine in ten by under 100."}, "notes": ["BoltzTraP2 interpolated the bands from 351 k-points that symmetry leaves distinct, and misses further points near the edges by about 1 meV.", "Each mass is that of one parabolic band with as many electrons and the same conductivity or Seebeck coefficient. Those are of the electrons alone, and count the undoped crystal's own among them.", "While one sign of carrier conducts, the coefficient depends on how the relaxation time changes with energy, and not on its length. The second set of values has scattering in proportion to the density of states, which in doped crystals missed measurements by more, nearly always falling short, and sometimes had the wrong sign.", "The highest power factor is sought among the dopings of 10¹⁷ to 10²¹ per cm³ that give the coefficient the carriers' own sign, and leave the Fermi level within 0.5 eV of the gap.", "Doping only moves the Fermi level in the static crystal's bands, which is crude at 10²¹ per cm³. Phonon drag and polarons are left out, and whether the crystal can be so doped or so heated isn't calculated."], "caution": "Some of these results are doubtful; see the notes after them.", "structure": {"cell": {"a": 5.973, "b": 13.434, "c": 7.449}, "sites": [["Sr", "4a", 0, 0, 0], ["Pd", "4c", 0.25, 0.25, 0.25], ["P", "8h", 0, 0.1437, 0.553], ["O", "4e", 0, 0.25, 0.6533], ["O", "8h", 0, 0.0629, 0.6891], ["O", "16j", 0.2147, 0.1416, 0.4372]], "relaxed_in": "r²SCAN", "starting_structure": "a calculated one from the Alexandria database"}, "values": {"net_doping_per_cm3": [1e+18, 1e+19, 1e+20, 1e+21], "seebeck_coefficient_microvolt_per_K": {"300 K": [-691, -493, -295, -105], "600 K": [-575, -542, -345, -145], "900 K": [491, 81, -353, -166]}, "seebeck_coefficient_with_scattering_by_density_of_states_microvolt_per_K": {"300 K": [-661, -463, -265, -77], "600 K": [-257, -518, -326, -129], "900 K": [628, 512, -290, -155]}, "seebeck_coefficient_by_axis_microvolt_per_K": {"a": {"300 K": [-703, -504, -307, -119], "600 K": [-498, -555, -360, -160], "900 K": [534, 210, -357, -178]}, "b": {"300 K": [-810, -612, -413, -188], "600 K": [-783, -591, -391, -175], "900 K": [-537, -568, -395, -188]}, "c": {"300 K": [-671, -472, -274, -72], "600 K": [-711, -514, -315, -109], "900 K": [-611, -528, -339, -134]}}, "conductivity_over_relaxation_time_1e18_per_ohm_m_s": {"300 K": [0.005, 0.05, 0.49, 3.9], "600 K": [0.0036, 0.033, 0.32, 2.7], "900 K": [0.083, 0.051, 0.23, 2.0]}, "conductivity_over_relaxation_time_by_axis_1e18_per_ohm_m_s": {"a": {"300 K": [0.0083, 0.083, 0.82, 7.0], "600 K": [0.0071, 0.06, 0.59, 5.3], "900 K": [0.24, 0.13, 0.46, 4.1]}, "b": {"300 K": [0.00029, 0.003, 0.031, 0.45], "600 K": [0.00037, 0.0037, 0.037, 0.37], "900 K": [0.0013, 0.0034, 0.031, 0.29]}, "c": {"300 K": [0.0065, 0.065, 0.63, 4.3], "600 K": [0.0035, 0.034, 0.33, 2.5], "900 K": [0.0081, 0.023, 0.21, 1.6]}}, "undoped_seebeck_coefficient_microvolt_per_K": {"600 K": 692, "900 K": 511}, "undoped_seebeck_coefficient_with_scattering_by_density_of_states_microvolt_per_K": {"600 K": 862, "900 K": 624}, "undoped_seebeck_coefficient_by_axis_microvolt_per_K": {"a": {"600 K": 761, "900 K": 544}, "b": {"600 K": -640, "900 K": -507}, "c": {"600 K": -882, "900 K": -620}}, "undoped_conductivity_over_relaxation_time_1e18_per_ohm_m_s": {"600 K": 0.0034, "900 K": 0.094}, "undoped_conductivity_over_relaxation_time_by_axis_1e18_per_ohm_m_s": {"a": {"600 K": 0.0098, "900 K": 0.27}, "b": {"600 K": 5e-05, "900 K": 0.0012}, "c": {"600 K": 0.00039, "900 K": 0.0069}}, "undoped_carriers_of_each_sign_per_cm3": {"600 K": 1.1e+17, "900 K": 3.2e+18}, "fermi_level_above_the_conduction_band_bottom_eV": {"300 K": [-0.16, -0.1, -0.04, 0.04], "600 K": [-0.37, -0.25, -0.13, 0.01], "900 K": [-0.49, -0.4, -0.23, -0.04]}, "conductivity_mass_in_electron_masses": {"300 K": [5.6, 5.6, 5.7, 7.2], "600 K": [8.6, 8.6, 8.8, 10], "900 K": [12, 12, 12, 14]}, "seebeck_mass_in_electron_masses": {"300 K": [4.6, 4.6, 4.5, 3.8], "600 K": [3.4, 3.4, 3.4, 2.9], "900 K": [2.7, 2.7, 2.7, 2.4]}, "highest_power_factor_over_relaxation_time_1e10_W_per_m_K2_s": {"300 K": 5.8, "600 K": 6.3, "900 K": 5.8}, "doping_at_that_power_factor_per_cm3": {"300 K": 4e+20, "600 K": 6e+20, "900 K": 7e+20}, "seebeck_coefficient_at_that_power_factor_microvolt_per_K": {"300 K": -181, "600 K": -196, "900 K": -197}, "gap_of_these_bands_eV": 0.93}, "ground_state": {"method": "r²SCAN", "program": "dft", "energy_above_hull_meV_per_atom": 0, "magnetic_order": "none"}, "notes_on_the_results": {"notes": ["The undoped crystal's own electrons and holes change the coefficient by 10 μV/K or more up to 10¹⁸ per cm³ at 600 K and up to 10²⁰ at 900 K, and the second set's often at heavier doping and lower temperature too. Those values, of which some even have their sign reversed, hang on the gap, and on giving electrons and holes the same relaxation time. r²SCAN usually makes a gap too narrow. HSE06 gives these bands a gap of 2.55 eV.", "The electrons are so heavy that they may hop rather than move in bands, which the calculation assumes.", "The bands have a gap of 0.93 eV, against a gap of 0.93 eV without spin–orbit coupling.", "Within 0.3 eV of their bottom, the conduction bands have minima at the zone-boundary point k = (0, 0.5, 0.5) (one valley) and at the zone-boundary point k = (0.5, 0.5, 0) (one valley, 0.21 eV higher). Here k is in the reciprocal axes of the conventional cell. Valleys with a barrier of under 15 meV between them count as one.", "The undoped values hang on the gap, and the coefficient above all on the assumption that electrons and holes have the same relaxation time. At 300 K the gap is too wide for the sums to give them.", "The values without an axis are for grains of all orientations side by side. It can conduct under 5% as well along b and along c as it does at best, so the coefficient there is of little use, and a few carriers of the other sign can set it.", "The remaining notes are on the crystal's structure and ground state.", "In our tests on compounds of Rh, Ir, Pd, Pt or Au with oxygen or a halogen, so narrow a gap in r²SCAN was typically 45 to 65% narrower than HSE06's, which may itself be too wide."]}, "run_times": {"this_property": ["r²SCAN+SOC single point with band energies, 3 runs (22 atoms, 72 k-points): from 30 s (bands at 100 k-points) to 3.1 min (bands at 249 k-points) on 16 vCPUs, summing to 4.2 min.", "BoltzTraP2, band interpolation and Boltzmann transport (22 atoms, 4 bands, 351 irreducible k-points): 3 s on 4 vCPUs (Intel Xeon).", "BoltzTraP2, band interpolation and search for valleys (22 atoms, 4 bands, 351 irreducible k-points): 3 s on 4 vCPUs (Intel Xeon).", "Together these used 67 vCPU-minutes."]}}